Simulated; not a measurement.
{"formula": "C8H13ClN2O4Pd", "space_group": "P2_1/m", "property": "effective masses", "method": {"name": "r²SCAN+rVV10 without spin–orbit coupling or phonons, as the bare bands' conductivity masses, averaged over each edge's carriers at 300 K", "program": "The DFT code and BoltzTraP2 26.3.1"}, "notes": ["A carrier's mass is the harmonic mean over directions.", "The distance to the next band is the least at one k-point, among the states within 0.1 eV of the edge.", "A density-of-states mass gives the effective density of states at 300 K, and can lie under the conductivity mass where a band isn't parabolic.", "Values are capped at 50 mₑ. A heavier mass is only rough, and the interpolation's noise can make it far too light.", "Coordinates of k are in the reciprocal axes of the conventional cell.", "The remaining notes are on the crystal's structure and ground state.", "In a crystal of molecules, the gap in r²SCAN+rVV10 was typically 35 to 45% narrower than by G₀W₀ in our tests."], "caution": "Some of these results are doubtful; see the notes after them.", "structure": {"cell": {"a": 7.194, "b": 10.388, "c": 8.102, "beta": 96.28}, "sites": [["N", "4f", 0.0824, 0.1088, 0.2176], ["H", "2e", 0.4138, 0.25, 0.4594], ["H", "4f", 0.077, 0.6322, 0.3936], ["H", "4f", 0.1948, 0.646, 0.0534], ["H", "4f", 0.2429, 0.5441, 0.5434], ["H", "4f", 0.3032, 0.5207, 0.949], ["H", "4f", 0.4067, 0.5762, 0.147], ["H", "4f", 0.5005, 0.6647, 0.7053], ["Pd", "2e", 0.9532, 0.25, 0.3397], ["C", "2e", 0.5206, 0.25, 0.3729], ["C", "2e", 0.7095, 0.25, 0.4699], ["C", "4f", 0.1676, 0.0356, 0.1506], ["C", "4f", 0.1858, 0.6356, 0.4977], ["C", "4f", 0.2752, 0.5572, 0.0702], ["O", "2e", 0.073, 0.25, 0.8441], ["O", "2e", 0.3858, 0.25, 0.9715], ["O", "4f", 0.3069, 0.1358, 0.7205], ["Cl", "2e", 0.2682, 0.25, 0.8146]], "relaxed_in": "r²SCAN+rVV10", "starting_structure": "a measured one from the Crystallography Open Database"}, "values": {"electron_mass_mₑ": 28, "electron_masses_by_direction_mₑ": {"along b": 12, "at 15° from [10−1]": "over 50", "at 22° from [101]": "over 50"}, "electron_density_of_states_mass_mₑ": 17, "effective_density_of_conduction_states_at_300_K_per_cm3": 1.8e+21, "conduction_bottom_at": "zone-boundary point k = (0, 0, 0.5)", "distance_to_the_next_conduction_band_eV": 0.0, "hole_mass_mₑ": 22, "hole_masses_by_direction_mₑ": {"along a": 8.4, "along b": "over 50", "normal to the ab plane": "over 50"}, "hole_density_of_states_mass_mₑ": 16, "effective_density_of_valence_states_at_300_K_per_cm3": 1.6e+21, "valence_top_at": "zone-boundary point k = (0.5, 0, 0)", "distance_to_the_next_valence_band_eV": 0.0}, "ground_state": {"method": "r²SCAN+rVV10", "program": "dft", "energy_above_hull_meV_per_atom": 542, "magnetic_order": "none"}, "notes_on_the_results": {"notes": ["Electrons, whose edge lies at the zone-boundary point k = (0, 0, 0.5): 12.1 mₑ along b, 67 at 15° from [10−1] and 100 at 22° from [101], with a harmonic mean of 28.0. Their density-of-states mass, with all bands and valleys, is 17.0 mₑ. At the edge's own wavevector, the next band lies 0.10 eV higher. Among the states within 0.1 eV of the edge, that vertical distance falls to zero.", "Holes, whose edge lies at the zone-boundary point k = (0.5, 0, 0): 8.37 mₑ along a, 53 along b and 1200 normal to the ab plane, with a harmonic mean of 21.6. Their density-of-states mass, with all bands and valleys, is 16.0 mₑ. At the edge's own wavevector, the next band lies 0.04 eV lower. Among the states within 0.1 eV of the edge, that vertical distance falls to zero.", "HSE06 puts the conduction bottom at zone-boundary point k = (0.5, 0, 0), so the electrons' masses may differ from these.", "The remaining notes are on the crystal's structure and ground state.", "Its volume ends 6% smaller than in the measured structure from which it began. The calculation leaves out thermal and zero-point expansion."], "on_the_method": {"known_error": "We have no test on crystals of molecules or on bands as narrow as its electrons' and holes', whose masses depend strongly on the functional, and whose real carriers often hop as small polarons."}}, "run_times": {"this_property": ["r²SCAN+rVV10 single point with band energies, 6 runs (58 atoms, 16 k-points): from 6 s (bands at 1 k-point) to 49 s (bands at 320 k-points) on 16 vCPUs (AMD EPYC), summing to 2.8 min.", "BoltzTraP2, band interpolation and Boltzmann transport (58 atoms, 8 bands, 370 irreducible k-points): 3 s on 4 vCPUs (Intel Xeon).", "Together these used 44 vCPU-minutes."]}}